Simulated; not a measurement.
{"fragment": "WO", "formula": "WO", "face": "tetragonal WSi₂(112)", "about": "Part of a network of reactions for the thermal atomic layer deposition of WSi2 on itself. The slab was cut from the crystal at rev-vdW-DF2's lattice (a = 3.226, c = 7.858 Å), and is 8.4 Å thick, with its lowest 57% of atoms held and Si outermost. In rev-vdW-DF2 it had the lowest surface energy of 19 endings of 9 low-index faces that aren't polar, each in its smallest cell, at chemical potentials midway between those of the film's equilibria with its two neighbouring solids. In rev-vdW-DF2's tests of this slab with Cl, CO and an adatom, a finer k-mesh than the energies' moved an energy of adsorption by up to 0.005 eV (0.3%), a wider cell (where the site was the same) by 0.04 eV (2.4%), and more held layers by 0.09 eV (5.5%), where the percentages are of those energies' mean size. Its outer atoms shift off their symmetric places, in patterns that lie within 0.02 eV a cell of one another. The film is taken to be this form of the crystal, though it may grow in another, or be amorphous.", "method": "Plane-wave PAW DFT. rev-vdW-DF2 made the structures and vibrations, from starts that learned potentials proposed, and r²SCAN+rVV10, optB88-vdW and RPBE are single points on those structures. optB88-vdW is close kin to rev-vdW-DF2, so their agreement shows little, and RPBE has no dispersion, so it binds large fragments too weakly. A star marks what is adsorbed. Each fragment is alone in its cell on a clean face, where a film that grows is crowded and rough. Energies are electronic, with no zero-point energy unless they say so. The slab is W24Si60, with its lowest 48 atoms held, in a cell of 1.24 nm² by 25 Å, with a dipole correction. Its k-mesh is 2×2 shifted for structures and 3×3 for energies, which are extrapolated from a Gaussian smearing of 0.2 eV. Each energy had a search for lower electronic states. rev-vdW-DF2's also tested for a magnet, and the other methods have spin only where it found one. Free molecules and solids were relaxed in rev-vdW-DF2 too, in cells and meshes of their own, and each method has one cutoff for them and the slab. Atoms count as bonded within 1.22 times the sum of their covalent radii plus 0.1 Å, and hollows of different stacking aren't told apart. Wavenumbers are with the slab held still, so by the reduced mass the stretch of a bond to one of its atoms is too low, by up to about half where that atom is much the lighter.", "search": "The learned potential PET-MAD relaxed 40 starts, which were made by docking it at random sites. It then tried 16 changes to the lowest. Another learned potential relaxed 48 more starts. DFT relaxed 2 of the proposed structures.", "known_errors": ["Against 9 binding energies of H, O and small molecules on Ru, Rh and Ir, derived from measurements, the mean absolute error was 0.33 eV (29% of the mean size) in rev-vdW-DF2, 0.49 (43%) in r²SCAN+rVV10, 0.33 (29%) in optB88-vdW and 0.29 (25%) in RPBE. In rev-vdW-DF2, all of them were too strong. RPBE's error is mostly that of NH₃ and two alkanes, which it binds too weakly or not at all. In rev-vdW-DF2, 7 differences between them of over 0.2 eV (0.61 on average) were 25% off, and 100% had the right sign. So rev-vdW-DF2 missed our pass mark (0.2 eV and 25%, with differences under 50% off and 85% right in sign). Trends between faces are barely tested. No measured case had a halogen, a precursor or a large ligand, or was on Mo or a compound.", "In all 26 whole reactions that were checked against tabulated enthalpies (of metal halides, carbonyls and RuO₄), all four methods put the way from the gaseous precursor to the film too far uphill, by a mean 1.6 to 1.9 eV a molecule (47% to 57% of the mean size). Their spread doesn't show this error, and how it's shared among the steps is unknown.", "A random 75 early fragments were searched again, about three times as hard and from another seed. In rev-vdW-DF2 that found a state over 0.1 eV lower (3% of a mean formation energy) in 6 of them, by at most 0.8 eV. The larger ones among them had had about 50 to 65 starts on PET-MAD, where later ones have 112."], "formation_energy_eV": {"reaction": "W(solid) + H2O(g) → WO* + H2(g)", "rev-vdW-DF2": -0.41, "r²SCAN+rVV10": -0.37, "optB88-vdW": -0.51, "RPBE": -0.45, "range": "0.14 eV, 32% of their mean size (0.14 eV without RPBE)", "signs": "agree"}, "in_rev-vdW-DF2": {"bonded": "W to 5 Si and 2 W", "bonds_to_the_slab_Å": {"W1–Si(s)": [2.52, 2.55, 2.56, 2.65, 2.71], "W1–W(s)": [3.28, 3.3]}, "own_bonds_Å": {"W1–O2": 1.73}, "bader_charge_e": 0.14, "bader_charges_e": {"W1": 1.0, "O2": -0.86}, "work_function_eV": {"clean": 4.63, "with_it": 5.16}, "d_band_centre_of_the_bonded_atoms_when_clean_eV": -0.31, "largest_move_of_a_slab_atom_Å": 0.28, "wavenumbers_cm-1": "94 95 129 172 196 927", "poses_and_their_eV_above_it_on_the_structures_mesh": [["W to 5 Si and 2 W", 0.0], ["W to 5 Si and 2 W; O to 1 Si", 0.27]], "structure_Å": "W1 0.00 0.00 0.86; O2 0.03 0.02 2.59; Si(s) 0.00 0.02 -1.85; W(s) -0.78 2.46 -1.19; W(s) 2.45 -0.75 -1.20; Si(s) 1.58 1.58 -0.29; Si(s) -1.62 -1.62 -0.47; Si(s) -2.27 0.80 0.02; Si(s) 0.81 -2.28 0.02"}, "run_times": ["a search for a fragment's poses with the learned potential PET-MAD (86 atoms): 164 s on 16 vCPUs (AMD EPYC).", "relaxations with a learned potential, and not DFT (86 atoms): 3 s on one shared H100.", "rev-vdW-DF2 relaxation of a slab, 3 runs (84 to 86 atoms): 26 to 110 s each on 16 vCPUs (AMD EPYC).", "rev-vdW-DF2 single point on a slab, with a search for lower electronic states, 3 runs (84 to 86 atoms): 16 to 274 s each on 16 vCPUs (AMD EPYC).", "r²SCAN+rVV10 single point on a slab, with a search for lower electronic states, 2 runs (84 to 86 atoms): 82 to 137 s each on 16 vCPUs (AMD EPYC).", "optB88-vdW single point on a slab, with a search for lower electronic states, 2 runs (84 to 86 atoms): 29 to 45 s each on 16 vCPUs (AMD EPYC).", "RPBE single point on a slab, with a search for lower electronic states, 2 runs (84 to 86 atoms): 19 to 39 s each on 16 vCPUs (AMD EPYC).", "rev-vdW-DF2 force constants of an adsorbate by finite differences in the DFT code (86 atoms): 161 s on 16 vCPUs (AMD EPYC)."]}